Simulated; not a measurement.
{"formula": "Na2PdCl5", "space_group": "Cmcm", "property": "orbital make-up of the electronic states", "method": {"name": "r²SCAN+rVV10, with Löwdin's projections of the states", "program": "our DFT code", "known_error": "In our tests on 61 crystals, our DFT code and VASP agreed within 0.05 eV on a centre and 1 point on a share nine times in ten, but another choice of orbitals often changes a share by 10 to 60% of itself, and typically moves a centre by 0.1 eV, or by 0.3 for an early metal's d and 0.7 for a metal's p."}, "notes": ["Our DFT code projects the states on free atoms' orbitals, made orthogonal by Löwdin's method, and our own script averages over energy, so counts and shares are approximate.", "A shell's centre is the mean energy of the middle 80% of its filled states, over all its element's atoms, and its marks are the means around their 10% and 90% points. Its count includes its share of the bonds, so a formally empty shell has one too.", "Energies are from the Fermi level, and states are counted down to −12 eV, or −17 for Cl 3p. A shell may have gaps between its marks, so its centre is a mean and needn't be a level. Weight in a distant band can pull a mark far out, and the centre too.", "Densities of states are of both spins, and are converged to about 5%, except beside narrow peaks and in dips. Those at the Fermi level are averaged over about 0.1 eV, so beside a steep edge they take in its tail.", "The rest of the states lies in shells that aren't named, such as most elements' outer s, or in no orbital, as between the atoms. Most metals' empty p shells aren't projected on, so their neighbours' counts and shares take in part of that weight."], "caution": "The crystal's structure or ground state is in some doubt; see the notes after the results.", "structure": {"cell": {"a": 5.227, "b": 12.651, "c": 12.08}, "sites": [["Na", "8f", 0, 0.163, 0.0776], ["Pd", "4c", 0, 0.816, 0.25], ["Cl", "4c", 0, 0.3104, 0.25], ["Cl", "8f", 0, 0.0547, 0.6162], ["Cl", "8f", 0, 0.3133, 0.6099]], "relaxed_in": "r²SCAN+rVV10", "starting_structure": "a calculated one from the Open Quantum Materials Database"}, "values": {"filled_shells": {"Pd 4d": {"electrons_per_atom": 8.5, "centre_eV": -3.34, "lower_mark_eV": -5.2, "upper_mark_eV": -1.3}, "Cl 3p": {"electrons_per_atom": 5.5, "centre_eV": -2.71, "lower_mark_eV": -4.8, "upper_mark_eV": -1.4}}, "states_at_the_fermi_level_per_eV_per_atom": 0.076, "mean_states_per_eV_per_atom_in_ranges_from_the_fermi_level": {"−1.5 to 0 eV": 0.46, "−0.3 to 0 eV": 0.075, "0 to 0.3 eV": 0.08, "0 to 1.5 eV": 0.25}, "shares_at_the_fermi_level_percent": {"Cl 3p": 52, "Pd 4d": 43, "the rest": 5}, "states_at_the_fermi_level_per_eV_per_atom_of_its_element": {"Pd 4d": 0.26, "Cl 3p": 0.063}}, "ground_state": {"method": "r²SCAN+rVV10", "program": "our DFT code", "energy_above_hull_meV_per_atom": 40, "magnetic_order": "none"}, "notes_on_the_results": {"notes": ["Within 1.5 eV of the Fermi level the density of states, per eV and atom and averaged over about 0.1 eV, is highest (2.05) at the lower end of that range. Within 1.5 eV of the Fermi level it is lowest (0.073) at −0.45 eV.", "The remaining notes are on the crystal's structure and ground state.", "In our runs, under 1% of the halogen-rich crystals that began from a measured structure were metals without moments. So the real crystal may distort, split its valences or take moments, and have a gap, though HSE06 seldom opened one in such a metal's own structure."]}, "run_times": {"this_property": ["Our DFT code, r²SCAN+rVV10 single point with density of states (16 atoms, 192 k-points, 1,176-point k-mesh for the density of states): 84 s on 16 vCPUs (Intel Xeon)."]}}